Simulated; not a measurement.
{"formula": "SrRhC2", "space_group": "Amm2", "property": "Bader charges", "method": {"name": "r²SCAN, with Bader's analysis of the density", "program": "our DFT code", "known_error": "In our tests on over 100 crystals, our DFT code's and VASP's mean charges of an element differed by 0.01 e in the median, and by about 0.3 e at most, in perchlorates, where our DFT code's match a calculation with all the electrons."}, "notes": ["A Bader charge is not an oxidation state: in a salt it's usually smaller, and in an alloy it also counts how the atoms share the space.", "Our own script averages the atoms' charges, and gives any maximum of the density on a bond between two like atoms of a non-metal or metalloid to those atoms.", "Electrons between the atoms, as in an electride, count as an atom's unless the density has a maximum there."], "structure": {"cell": {"a": 4.195, "b": 4.722, "c": 6.28}, "sites": [["Sr", "2a", 0, 0, 0], ["Rh", "2b", 0.5, 0, 0.3763], ["C", "4e", 0.5, 0.1419, 0.7017]], "relaxed_in": "r²SCAN", "starting_structure": "a calculated one from the Alexandria database"}, "values": {"mean_charges_e": {"Sr": 1.47, "Rh": -0.04, "C": -0.72}, "mean_basin_volumes_Å3": {"Sr": 17.5, "Rh": 20.2, "C": 12.2}}, "ground_state": {"method": "r²SCAN", "program": "our DFT code", "energy_above_hull_meV_per_atom": 30, "magnetic_order": "none"}, "run_times": {"this_property": ["Our DFT code, r²SCAN single point with Bader charges (4 atoms, 3,528 k-points): 29 s on 4 vCPUs (AMD EPYC)."]}}